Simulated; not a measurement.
{"material": "amorphous Hf₇₄Ti₁₈Si₈ oxide", "family": "amorphous high-κ oxides", "design": {"base": "Hf", "second": "Ti", "second_percent": 18, "third": "Si", "third_percent": 8, "fourth": null, "fourth_percent": 0, "nitrogen": 0}, "nominal_atomic_percent": {"Hf": 24.67, "O": 66.67, "Si": 2.67, "Ti": 6.0}, "method": "One cell of this glass, which learned potentials quenched from the melt and DFT then relaxed. One cell's values scatter about the glass's. Springs kept the hot anions from pairing. So fast a quench leaves more disorder than a real glass has, and the composition may really crystallise or unmix. VASP then calculated the cells in r²SCAN+rVV10 at one k-point, without spin. A cell counts as relaxed if no force is over 0.15 eV/Å. A learned potential proposes how the ions follow a strain or a field, and directions in which it slides are pinned. That can leave one cell's modulus a fifth too high. The moduli are Voigt's averages, an upper bound. Neighbours are counted within 1.32 times the cation's usual distance to its three nearest anions, and their means are over the cations. The mean bond length averages each kind of bond's median. The formation energy is from the elements' crystals and molecules, whose runs had their own cutoff and k-meshes, with no correction. The electrons' responses are plain r²SCAN's. The spectrum is of independent electrons on a finer mesh, with the empty bands raised by HSE06's shift. Tauc's line is fitted where α is 30,000 to 200,000 per cm, and no gap is given where it ends well below the cells' lowest transitions. The index is at 633 nm, from ε∞ in a finite field, with that spectrum's dispersion.", "check_against_measurements": {"summary": "Against measurements on dense films and bulk glasses of oxides and oxynitrides, this method's mean error, and its root-mean-square error in a change, were: density 1% low and 5% (45 cases); Young's modulus 18% low and 21% (29 cases); index 1% high and 3% (34 cases); dielectric constant κ 3% low and 37% (76 cases); Tauc gap 13% low and 23% (31 cases, and 1 with no value). Over amorphous materials of all sorts, they were 1% high and 2% for 50 bond lengths, and 1% high and 13% for 53 coordination numbers. No formation energy or thermal conductivity was compared.", "properties": {"density": {"bar": "met", "least_change_taken_as_resolved": "12%"}, "Young's modulus": {"bar": "missed, with an error in a change of 21% (23% among films), against a bar of 11% and 64% for predicting no change", "least_change_taken_as_resolved": "26%"}, "refractive index": {"bar": "missed, with an error in a change of 4.1% among films, against a bar of 3.5% and 19% for predicting no change", "least_change_taken_as_resolved": "7%"}, "dielectric constant κ": {"bar": "missed, with an error in a change of 37% (45% among films), against a bar of 15% and 90% for predicting no change", "least_change_taken_as_resolved": "57%"}, "Tauc gap": {"bar": "missed, with an error in a change of 23%, against a bar of 9% and 39% for predicting no change", "least_change_taken_as_resolved": "26%"}, "mean bond length": {"bar": "missed, with an error in a change of 2.7% among films, against a bar of 2% and 22% for predicting no change", "least_change_taken_as_resolved": "4%"}, "mean coordination number": {"bar": "missed, with an error in a change of 13% (15% among films), against a bar of 10% and 69% for predicting no change", "least_change_taken_as_resolved": "17%"}}}, "atoms_in_the_cell": {"Hf": 25, "O": 68, "Si": 3, "Ti": 6}, "density_g_per_cm3": 8.094, "youngs_modulus_gpa": 144.478, "mean_coordination": 6.235, "mean_bond_length_angstrom": 2.05, "formation_energy_ev_per_atom": -3.597, "static_dielectric_constant": 18.09, "refractive_index": 2.116, "tauc_gap_ev": 4.284, "bulk_modulus_gpa": 141.908, "shear_modulus_gpa": 54.302, "electronic_dielectric_constant": 4.328, "hse06_gap_between_levels_at_gamma_ev": 4.435, "failures": [], "structure_from_the_learned_potential": {"cubic_cell_side_angstrom": 10.707, "positions_angstrom": {"Hf": [[6.061, 1.959, 2.655], [0.32, 4.933, 8.402], [1.198, 1.813, 8.944], [6.841, 9.207, 1.17], [9.383, 3.079, 0.544], [2.735, 0.807, 4.409], [8.525, 4.512, 5.37], [10.568, 9.457, 4.397], [3.289, 2.678, 0.582], [3.135, 8.247, 2.415], [7.609, 10.678, 6.145], [1.038, 3.402, 2.891], [6.297, 3.925, 0.126], [7.567, 2.755, 8.1], [1.006, 9.699, 7.507], [4.054, 4.665, 8.597], [0.41, 7.727, 10.275], [2.174, 4.233, 5.959], [3.386, 9.962, 9.885], [0.888, 0.156, 1.309], [0.919, 6.675, 4.873], [9.004, 1.373, 3.393], [5.897, 6.064, 2.856], [9.1, 6.173, 2.194], [5.528, 7.64, 8.886]], "O": [[1.563, 2.474, 4.915], [7.275, 1.616, 4.43], [2.821, 9.75, 1.16], [8.67, 4.648, 8.603], [2.249, 5.167, 7.789], [9.893, 3.09, 4.307], [1.63, 4.928, 4.019], [1.767, 8.759, 9.2], [1.761, 8.185, 3.831], [10.505, 1.904, 1.893], [9.342, 6.949, 0.282], [5.305, 5.909, 4.71], [6.404, 5.976, 10.004], [4.626, 2.322, 4.083], [9.209, 10.124, 3.043], [10.087, 7.236, 3.644], [1.496, 10.349, 5.625], [6.402, 9.636, 7.41], [0.188, 5.182, 6.174], [10.268, 4.503, 1.916], [7.764, 2.569, 10.098], [4.272, 4.433, 10.688], [10.223, 0.857, 10.181], [2.853, 3.028, 9.273], [6.285, 1.46, 6.997], [8.075, 9.961, 10.539], [2.88, 6.284, 5.646], [2.492, 1.924, 2.449], [8.161, 4.787, 0.595], [1.073, 10.69, 3.297], [3.87, 10.007, 3.726], [8.325, 0.716, 8.226], [5.323, 8.8, 10.625], [0.037, 3.377, 9.757], [4.148, 8.992, 8.222], [4.575, 8.271, 5.566], [7.903, 5.27, 3.599], [9.145, 2.932, 6.729], [8.848, 9.087, 5.972], [4.043, 3.67, 6.566], [1.85, 7.303, 1.103], [6.808, 3.783, 6.096], [0.061, 9.219, 0.839], [5.195, 2.174, 0.814], [2.151, 1.036, 10.64], [2.175, 4.206, 1.334], [9.656, 0.605, 5.257], [3.816, 6.538, 9.645], [5.254, 8.196, 3.01], [10.105, 6.768, 8.53], [7.614, 7.519, 8.492], [5.84, 3.634, 8.766], [4.766, 0.581, 9.241], [5.893, 4.201, 2.158], [7.343, 7.31, 1.968], [4.021, 6.394, 1.914], [9.924, 9.327, 8.694], [6.25, 0.051, 2.139], [1.039, 3.076, 7.298], [6.441, 9.913, 4.747], [7.944, 2.359, 1.964], [2.427, 0.259, 8.243], [8.528, 6.335, 6.178], [4.973, 6.295, 7.337], [1.205, 5.793, 10.037], [0.354, 8.083, 6.266], [4.062, 0.895, 6.066], [0.09, 0.826, 7.506]], "Si": [[4.444, 6.673, 5.837], [5.132, 9.163, 4.325], [9.091, 10.581, 9.424]], "Ti": [[10.592, 2.058, 6.061], [5.307, 2.566, 5.776], [2.838, 5.85, 0.444], [9.014, 7.692, 7.189], [8.252, 6.084, 9.658], [4.872, 10.683, 7.574]]}}, "structure_relaxed_by_dft": {"cubic_cell_side_angstrom": 10.67, "positions_angstrom": {"Hf": [[6.027, 1.989, 2.641], [0.341, 4.9, 8.385], [1.224, 1.794, 8.894], [6.808, 9.181, 1.195], [9.346, 3.085, 0.547], [2.695, 0.797, 4.365], [8.494, 4.468, 5.346], [10.483, 9.387, 4.353], [3.284, 2.67, 0.567], [3.127, 8.221, 2.432], [7.595, 10.637, 6.179], [1.037, 3.394, 2.863], [6.274, 3.923, 0.112], [7.532, 2.738, 8.075], [1.031, 9.648, 7.47], [4.054, 4.68, 8.562], [0.425, 7.695, 10.263], [2.177, 4.207, 5.93], [3.388, 9.915, 9.885], [0.89, 0.161, 1.293], [0.919, 6.643, 4.863], [8.957, 1.363, 3.367], [5.884, 6.042, 2.848], [9.063, 6.159, 2.191], [5.558, 7.673, 8.819]], "O": [[1.545, 2.461, 4.889], [7.228, 1.679, 4.403], [2.807, 9.725, 1.19], [8.641, 4.624, 8.583], [2.25, 5.154, 7.753], [9.855, 3.079, 4.285], [1.624, 4.91, 4.004], [1.765, 8.757, 9.202], [1.731, 8.173, 3.824], [10.46, 1.902, 1.886], [9.315, 6.932, 0.282], [5.285, 5.881, 4.697], [6.377, 5.976, 9.942], [4.567, 2.333, 4.052], [9.099, 10.061, 3.028], [10.039, 7.23, 3.639], [1.497, 10.291, 5.596], [6.361, 9.556, 7.433], [0.185, 5.147, 6.151], [10.236, 4.498, 1.909], [7.74, 2.568, 10.058], [4.256, 4.434, 10.65], [10.215, 0.82, 10.145], [2.861, 3.021, 9.227], [6.255, 1.439, 6.977], [8.041, 9.91, 10.505], [2.863, 6.269, 5.629], [2.466, 1.876, 2.416], [8.121, 4.787, 0.604], [0.994, 0.013, 3.296], [3.845, 9.968, 3.699], [8.3, 0.695, 8.199], [5.292, 8.783, 10.589], [0.05, 3.342, 9.726], [4.098, 8.962, 8.184], [4.553, 8.256, 5.532], [7.872, 5.246, 3.582], [9.108, 2.893, 6.705], [8.809, 9.039, 5.948], [4.044, 3.675, 6.535], [1.847, 7.282, 1.121], [6.785, 3.771, 6.102], [0.065, 9.166, 0.888], [5.185, 2.167, 0.787], [2.172, 1.018, 10.586], [2.18, 4.187, 1.34], [9.598, 0.59, 5.227], [3.802, 6.545, 9.618], [5.286, 8.193, 2.993], [10.098, 6.731, 8.509], [7.621, 7.503, 8.454], [5.821, 3.629, 8.731], [4.767, 0.577, 9.218], [5.856, 4.176, 2.151], [7.315, 7.269, 1.933], [4.018, 6.385, 1.929], [9.904, 9.275, 8.661], [6.207, 0.065, 2.153], [1.035, 3.059, 7.266], [6.408, 9.931, 4.773], [7.912, 2.36, 1.938], [2.46, 0.257, 8.189], [8.504, 6.295, 6.147], [4.963, 6.303, 7.318], [1.216, 5.758, 10.019], [0.341, 8.034, 6.261], [4.043, 0.91, 6.02], [0.103, 0.799, 7.47]], "Si": [[4.43, 6.662, 5.816], [5.129, 9.159, 4.305], [9.069, 10.52, 9.397]], "Ti": [[10.557, 2.032, 6.029], [5.283, 2.544, 5.738], [2.853, 5.843, 0.439], [9.023, 7.642, 7.152], [8.233, 6.072, 9.628], [4.812, 10.641, 7.555]]}}, "run_times": ["melt and quench on the learned potential PET-MAD-S 1.6 (with VASP's single points, to correct its pressure), 6 runs (99 to 102 atoms): 3,633 to 9,585 s each on 4 vCPUs (AMD EPYC, Intel Xeon).", "r²SCAN+rVV10 relaxation in VASP, 6 runs (99 to 102 atoms): 624 to 1,698 s each on 16 vCPUs (AMD EPYC).", "r²SCAN response to a field in VASP, 4 runs (99 to 102 atoms): 1,945 to 2,743 s each on 16 vCPUs (AMD EPYC).", "r²SCAN+rVV10 force constants in VASP, 4 runs (99 to 102 atoms): 998 to 2,380 s each on 16 vCPUs (AMD EPYC).", "r²SCAN+rVV10 elastic constants in VASP, 6 runs (99 to 102 atoms): 1,364 to 2,840 s each on 16 vCPUs (AMD EPYC, Intel Xeon).", "HSE06 levels in VASP, 4 runs (99 to 102 atoms): 285 to 321 s each on 16 vCPUs (AMD EPYC).", "r²SCAN optical spectrum in VASP, 4 runs (99 to 102 atoms): 704 to 958 s each on 16 vCPUs (AMD EPYC, Intel Xeon)."]}